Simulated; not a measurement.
{"formula": "LiDyZrS4", "space_group": "Imma", "property": "electric field gradients and quadrupole couplings", "method": {"name": "r²SCAN", "program": "our DFT code", "known_error": "In our tests on 74 crystals, 83 quadrupole couplings of various elements lay typically 10% from the measured ones, and within 25% four times in five, though small ones can be far off."}, "notes": ["The gradients are for atoms at rest. Vzz is the tensor's principal value of largest size. A coupling is the size of eQVzz/h, for the isotope's tabulated quadrupole moment Q (Stone, IAEA, INDC(NDS)-0833, 2021). A site's number counts its element's sites in the structure's order.", "Any hyperfine field from the 4f moments of Dy is left out.", "The remaining notes are on the crystal's structure and ground state.", "Dy is calculated as trivalent, with its 4f electrons held in the core, so their moment and levels are left out. Its PAW file is pslibrary's, regenerated with an added f projector that was set by agreement with VASP.", "The gap in r²SCAN is typically 20 to 30% too narrow, by our tests."], "caution": "Some of these results are doubtful; see the notes after them.", "structure": {"cell": {"a": 7.561, "b": 7.858, "c": 10.942}, "sites": [["Li", "4e", 0, 0.25, 0.6213], ["Dy", "4a", 0, 0, 0], ["Zr", "4c", 0.25, 0.25, 0.25], ["S", "8h", 0, 0.0232, 0.2496], ["S", "8i", 0.2459, 0.25, 0.016]], "relaxed_in": "r²SCAN", "starting_structure": "a calculated one from the Alexandria database"}, "values": {"sites": {"Li": {"Vzz_1e21_V_per_m2": 0.016, "asymmetry": 0.25, "Vzz_axis": "along b", "isotope": "7Li", "quadrupole_coupling_size_MHz": 0.016, "highest_NQR_line_MHz": 0.008}, "Dy": {"Vzz_1e21_V_per_m2": null}, "Zr": {"Vzz_1e21_V_per_m2": -3.37, "asymmetry": 0.03, "isotope": "91Zr", "quadrupole_coupling_size_MHz": 14.3, "highest_NQR_line_MHz": 4.3}, "S1": {"Vzz_1e21_V_per_m2": -2.18, "asymmetry": 0.1, "isotope": "33S", "quadrupole_coupling_size_MHz": 3.66, "highest_NQR_line_MHz": 1.83}, "S2": {"Vzz_1e21_V_per_m2": 1.56, "asymmetry": 0.17, "isotope": "33S", "quadrupole_coupling_size_MHz": 2.62, "highest_NQR_line_MHz": 1.32}}}, "ground_state": {"method": "r²SCAN", "program": "our DFT code", "energy_above_hull_meV_per_atom": 4, "magnetic_order_without_4f_moments": "none"}, "notes_on_the_results": {"notes": ["In 10²¹ V/m², Vzz comes out as +5.2 (asymmetry 0.98) at Dy. That isn't given as a value, since the 4f electrons are frozen as a round shell, which leaves out their own gradient.", "Where the asymmetry is near 1, Vzz's sign and axis say little."]}, "run_times": {"this_property": ["Our DFT code, r²SCAN single point with electric field gradients (14 atoms, 5×5×5 k-mesh): 19 s on 4 vCPUs (Intel Xeon)."]}}